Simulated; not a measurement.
{"fragment": "Mo(CH3C(CH2)(CH3)N)((CH3)3CN)", "formula": "MoC8H17N2", "face": "Mo₃Si(110)", "about": "Part of a network of reactions for the thermal atomic layer deposition of Mo3Si on itself. The slab was cut from the crystal at rev-vdW-DF2's lattice (a = 4.891 Å), and is 6.7 Å thick, with its lowest 44% of atoms held and Si outermost. In rev-vdW-DF2 it had the lowest surface energy of 15 endings of 5 low-index faces that aren't polar, each in its smallest cell, at chemical potentials midway between those of the film's equilibria with its two neighbouring solids. In rev-vdW-DF2's tests of this slab with Cl, CO and an adatom, a finer k-mesh than the energies' moved an energy of adsorption by up to 0.008 eV (0.5%), a wider cell (where the site was the same) by 0.005 eV (0.3%), and more held layers by 0.05 eV (3.1%), where the percentages are of those energies' mean size.", "method": "Plane-wave PAW DFT. rev-vdW-DF2 made the structures and vibrations, from starts that learned potentials proposed, and r²SCAN+rVV10, optB88-vdW and RPBE are single points on those structures. optB88-vdW is close kin to rev-vdW-DF2, so their agreement shows little, and RPBE has no dispersion, so it binds large fragments too weakly. A star marks what is adsorbed. Each fragment is alone in its cell on a clean face, where a film that grows is crowded and rough. Energies are electronic, with no zero-point energy unless they say so. The slab is Mo72Si36, with its lowest 48 atoms held, in a cell of 2.03 nm² by 25 Å, with a dipole correction. Its k-mesh is 2×2 shifted for structures and 2×2 shifted for energies, which are extrapolated from a Gaussian smearing of 0.2 eV. Each energy had a search for lower electronic states. rev-vdW-DF2's also tested for a magnet, and the other methods have spin only where it found one. Free molecules and solids were relaxed in rev-vdW-DF2 too, in cells and meshes of their own, and each method has one cutoff for them and the slab. Atoms count as bonded within 1.22 times the sum of their covalent radii plus 0.1 Å, and hollows of different stacking aren't told apart. Wavenumbers are with the slab held still, so by the reduced mass the stretch of a bond to one of its atoms is too low, by up to about half where that atom is much the lighter.", "search": "The learned potential PET-MAD relaxed 112 starts, which were made by docking it at random sites. It then tried 96 changes to the lowest. Another learned potential relaxed 144 more starts. DFT relaxed 4 of the proposed structures.", "known_errors": ["Against 9 binding energies of H, O and small molecules on Ru, Rh and Ir, derived from measurements, the mean absolute error was 0.33 eV (29% of the mean size) in rev-vdW-DF2, 0.49 (43%) in r²SCAN+rVV10, 0.33 (29%) in optB88-vdW and 0.29 (25%) in RPBE. In rev-vdW-DF2, all of them were too strong. RPBE's error is mostly that of NH₃ and two alkanes, which it binds too weakly or not at all. In rev-vdW-DF2, 7 differences between them of over 0.2 eV (0.61 on average) were 25% off, and 100% had the right sign. So rev-vdW-DF2 missed our pass mark (0.2 eV and 25%, with differences under 50% off and 85% right in sign). Trends between faces are barely tested. No measured case had a halogen, a precursor or a large ligand, or was on Mo or a compound.", "In all 26 whole reactions that were checked against tabulated enthalpies (of metal halides, carbonyls and RuO₄), all four methods put the way from the gaseous precursor to the film too far uphill, by a mean 1.6 to 1.9 eV a molecule (47% to 57% of the mean size). Their spread doesn't show this error, and how it's shared among the steps is unknown.", "A random 75 early fragments were searched again, about three times as hard and from another seed. In rev-vdW-DF2 that found a state over 0.1 eV lower (3% of a mean formation energy) in 6 of them, by at most 0.8 eV. The larger ones among them had had about 50 to 65 starts on PET-MAD, where later ones have 112."], "first_starts_that_became_something_else_on_PET-MAD": {"Mo(cyclo[C(CH3)2CH2N])((CH3)3CN)*": 8, "Mo((CH3)3CN)* + CH3C(CH2)(CH3)N*": 1}, "formation_energy_eV": {"reaction": "Mo(solid) + 8 CH4(g) + 2 NH3(g) → Mo(CH3C(CH2)(CH3)N)((CH3)3CN)* + 10.5 H2(g)", "rev-vdW-DF2": 4.71, "r²SCAN+rVV10": 5.52, "optB88-vdW": 4.55, "RPBE": 8.01, "range": "3.46 eV, 61% of their mean size (0.97 eV without RPBE)", "signs": "agree"}, "in_rev-vdW-DF2": {"bonded": "Mo to 3 Mo and 2 Si; C to 1 Mo and 1 Si; H to 1 Mo; N to 1 Mo and 1 Si", "bonds_to_the_slab_Å": {"Mo1–Si(s)": [2.5, 2.59], "Mo1–Mo(s)": [2.75, 2.9, 3.18], "C2–Si(s)": [1.98], "C2–Mo(s)": [2.54], "H3–Mo(s)": [2.04], "N14–Si(s)": [1.84], "N14–Mo(s)": [2.18]}, "own_bonds_Å": {"C2–H3": 1.15, "C2–C5": 1.56, "C5–C6": 1.54, "C5–C10": 1.53, "Mo1–N14": 2.15, "C5–N14": 1.51, "C15–C19": 1.54, "C19–C20": 1.54, "C19–C24": 1.54, "Mo1–N28": 1.76, "C19–N28": 1.44}, "bader_charge_e": -1.25, "bader_charges_e": {"Mo1": 1.1, "C2": -0.65, "C5": 0.32, "C6": 0.02, "C10": 0.01, "N14": -1.48, "C15": 0.02, "C19": 0.38, "C20": 0.02, "C24": 0.03, "N28": -1.01}, "work_function_eV": {"clean": 4.7, "with_it": 4.18}, "d_band_centre_of_the_bonded_atoms_when_clean_eV": -0.34, "largest_move_of_a_slab_atom_Å": 0.14, "wavenumbers_cm-1": "32 41 57 90 99 138 142 165 187 194 219 222 242 248 266 272 274 283 291 345 348 354 399 454 494 500 535 565 582 592 656 776 786 857 895 899 901 912 931 985 1002 1007 1013 1101 1105 1148 1181 1183 1187 1189 1203 1333 1336 1341 1362 1367 1413 1419 1421 1426 1428 1435 1436 1440 1443 1448 1457 2428 2912 2927 2932 2936 2940 2946 2986 2998 3001 3003 3010 3011 3014 3019 3023 3038", "poses_and_their_eV_above_it_on_the_structures_mesh": [["Mo to 3 Mo and 2 Si; C to 1 Mo and 1 Si; H to 1 Mo; N to 1 Mo and 1 Si", 0.0], ["Mo to 3 Mo and 3 Si; C to 1 Mo and 1 Si; H to 1 Mo; N to 1 Mo and 1 Si; N to 1 Si", 0.17], ["Mo to 2 Mo and 2 Si; C to 1 Si; N to 1 Mo", 0.27]], "structure_Å": "Mo1 0.00 0.00 1.13; C2 4.44 -0.12 1.57; H3 4.93 -1.15 1.38; H4 5.16 0.27 2.31; C5 3.07 -0.40 2.24; C6 3.18 -1.59 3.20; H7 3.51 -2.49 2.67; H8 3.91 -1.38 4.01; H9 2.20 -1.80 3.66; C10 2.67 0.85 3.04; H11 1.73 0.68 3.58; H12 2.53 1.72 2.38; H13 3.46 1.09 3.77; N14 2.02 -0.73 1.20; C15 -1.23 2.92 3.34; H16 -0.17 3.17 3.45; H17 -1.81 3.50 4.08; H18 -1.56 3.21 2.33; C19 -1.46 1.41 3.57; C20 -2.95 1.06 3.39; H21 -3.29 1.36 2.38; H22 -3.11 -0.02 3.49; H23 -3.56 1.59 4.13; C24 -0.99 1.00 4.98; H25 0.07 1.27 5.13; H26 -1.59 1.53 5.74; H27 -1.11 -0.08 5.12; N28 -0.69 0.67 2.60; Mo(s) 0.07 -1.69 -1.57; Mo(s) -0.77 0.64 -1.59; Mo(s) 2.02 0.33 -0.71; Si(s) 0.50 2.31 0.07; Si(s) -1.98 -1.13 0.11; Mo(s) 4.78 -1.34 -0.64; Si(s) 4.48 1.17 0.07; Si(s) 2.15 -2.19 0.08"}, "run_times": ["a search for a fragment's poses with the learned potential PET-MAD (136 atoms): 941 s on 16 vCPUs (AMD EPYC).", "relaxations with a learned potential, and not DFT (136 atoms): 39 s on one shared H100.", "rev-vdW-DF2 relaxation of a slab, 5 runs (108 to 136 atoms): 55 to 2,078 s each on 16 vCPUs (AMD EPYC, Intel Xeon).", "rev-vdW-DF2 single point on a slab, with a search for lower electronic states, 3 runs (108 to 136 atoms): 33 to 328 s each on 16 vCPUs (AMD EPYC).", "r²SCAN+rVV10 single point on a slab, with a search for lower electronic states, 2 runs (108 to 136 atoms): 122 to 287 s each on 16 vCPUs (AMD EPYC, Intel Xeon).", "optB88-vdW single point on a slab, with a search for lower electronic states, 2 runs (108 to 136 atoms): 48 to 79 s each on 16 vCPUs (AMD EPYC).", "RPBE single point on a slab, with a search for lower electronic states, 2 runs (108 to 136 atoms): 31 to 129 s each on 16 vCPUs (AMD EPYC, Intel Xeon).", "rev-vdW-DF2 force constants of an adsorbate by finite differences in the DFT code, 5 runs (136 atoms): 1,112 to 3,908 s each on 16 vCPUs (AMD EPYC, Intel Xeon)."]}